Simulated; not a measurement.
{"formula": "Sc3IrZn", "space_group": "Cmcm", "property": "orbital make-up of the electronic states", "method": {"name": "r²SCAN, with Löwdin's projections of the states", "program": "our DFT code", "known_error": "In our tests on 61 crystals, our DFT code and VASP agreed within 0.05 eV on a centre and 1 point on a share nine times in ten, but another choice of orbitals often changes a share by 10 to 60% of itself, and typically moves a centre by 0.1 eV, or by 0.3 for an early metal's d and 0.7 for a metal's p."}, "notes": ["Our DFT code projects the states on free atoms' orbitals, made orthogonal by Löwdin's method, and our own script averages over energy, so counts and shares are approximate.", "A shell's centre is the mean energy of the middle 80% of its filled states, over all its element's atoms, and its marks are the means around their 10% and 90% points. Its count includes its share of the bonds, so a formally empty shell has one too.", "In our tests against measurement (in arXiv:1505.05245 and arXiv:2007.11150), r²SCAN put the d states of Zn and Cd 1.6 to 3.2 eV too high.", "Energies are from the Fermi level, and states are counted down to −12 eV, or −17 for Sc 3d and Zn 3d. A shell may have gaps between its marks, so its centre is a mean and needn't be a level. Weight in a distant band can pull a mark far out, and the centre too.", "Densities of states are of both spins, and are converged to about 5%, except beside narrow peaks and in dips. Those at the Fermi level are averaged over about 0.1 eV, so beside a steep edge they take in its tail.", "The rest of the states lies in shells that aren't named, such as most elements' outer s, or in no orbital, as between the atoms. Most metals' empty p shells aren't projected on, so their neighbours' counts and shares take in part of that weight.", "The d shell of Sc is wide enough to take in part of the neighbours' states, so its weight in the filled states and at the Fermi level can be too high.", "These states are calculated without spin–orbit coupling, which would split Ir 5d."], "structure": {"cell": {"a": 4.616, "b": 17.946, "c": 4.627}, "sites": [["Sc", "4c", 0, 0.071, 0.25], ["Sc", "4c", 0, 0.2497, 0.25], ["Sc", "4c", 0, 0.4275, 0.25], ["Ir", "4c", 0, 0.8425, 0.25], ["Zn", "4c", 0, 0.6599, 0.25]], "relaxed_in": "r²SCAN", "starting_structure": "a calculated one from the Alexandria database"}, "values": {"filled_shells": {"Sc 3d": {"electrons_per_atom": 1.9, "centre_eV": -1.97, "lower_mark_eV": -4.3, "upper_mark_eV": -0.4}, "Ir 5d": {"electrons_per_atom": 8.1, "centre_eV": -3.1, "lower_mark_eV": -3.8, "upper_mark_eV": -2.1}, "Zn 3d": {"electrons_per_atom": 9.9, "centre_eV": -7.61, "lower_mark_eV": -7.7, "upper_mark_eV": -7.6}}, "states_at_the_fermi_level_per_eV_per_atom": 0.45, "mean_states_per_eV_per_atom_in_ranges_from_the_fermi_level": {"−1.5 to 0 eV": 0.6, "−0.3 to 0 eV": 0.48, "0 to 0.3 eV": 0.74, "0 to 1.5 eV": 1.1}, "shares_at_the_fermi_level_percent": {"Sc 3d": 62, "Ir 5d": 14, "the rest": 23}, "states_at_the_fermi_level_per_eV_per_atom_of_its_element": {"Sc 3d": 0.47, "Ir 5d": 0.31, "Zn 3d": 0.009}}, "ground_state": {"method": "r²SCAN", "program": "our DFT code", "energy_above_hull_meV_per_atom": 73, "magnetic_order": "none"}, "notes_on_the_results": {"notes": ["Within 1.5 eV of the Fermi level the density of states, per eV and atom and averaged over about 0.1 eV, is highest (2.39) at the upper end of that range. Within 1.5 eV of the Fermi level it is lowest (0.43) at −0.05 eV."]}, "run_times": {"this_property": ["Our DFT code, r²SCAN single point with density of states (10 atoms, 8×8×8 k-mesh, 3,150-point k-mesh for the density of states): 47 s on 16 vCPUs (Intel Xeon)."]}}